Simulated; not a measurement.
{"property": "migration barrier of a dopant or an impurity", "host": "CdTe", "host_structure": "zinc-blende", "guest": "Ru", "defect": "interstitial Ru", "charge": 0, "unpaired_electrons": 2, "choice_of_charge": "A rough first look in r²SCAN tried the charges +4, +3, +2, +1 and 0. This one was taken as the lowest of those over part of the gap. It needn't be the stable one at a given Fermi level.", "definition": "The highest point of the lowest path that was found on which the guest can travel without end in at least one direction, counted from the defect's lowest form (a form is a relaxed local minimum), at a fixed charge and spin. As for diffusion in equilibrium, the path needn't pass through that form, though a guest that starts there has to get out of it first. The guest may take a host atom's site while that atom stays beside it (within 3.3 Å for the lowest form, unless the path has a lower one, and about 4.7 Å on the way, or 0.3 Å more in the larger cell). It leaves out the energy to form the defect, and any trapping at others.", "method": "Plane-wave PAW DFT in our DFT code, on the host's r²SCAN lattice, with the supercell fixed and all atoms free. Forms were relaxed from many starts and joined by climbing-image elastic bands, in r²SCAN at 420 eV, in 64 sites with 2×2×2 k-points. The search then went on from its low forms and hops in 128 sites with one mean-value k-point. In all it took 126 relaxations and 64 bands in r²SCAN. r²SCAN's barrier is from single points on the deciding structures, at 520 eV with 2×2×2 k-points. HSE06's adds to each of those the change from r²SCAN to HSE06 in the 64-site cell, where both relaxed the forms and the bands. HSE06 had no search of its own. The number of unpaired electrons was held, and a path on which it changes could be lower. There is no zero-point, thermal, spin–orbit or added dispersion term.", "known_errors": "Against measured barriers of interstitials, r²SCAN missed 13 in covalent semiconductors, mostly silicon, by 0.11 eV on average (at worst 0.75 too low); 5 of H, Li and He in TiO₂, SnO₂ and In₂O₃ by 0.42 eV on average (at worst 1.15 too low); and 10 loosely measured ones, most in nitrides, by 0.43 eV on average (at worst 1.15 too low). HSE06 did about as well. None was of a halogen or in HfO₂, ZrO₂ or Al₂O₃, and a measured barrier can include trapping or be along a harder direction. The search can miss a lower form or path. A second one, with other random starts and twice the effort, moved 3 of 97 barriers by over 0.1 eV. VASP, on the same structures, came within 0.02 eV of 18 r²SCAN barriers of closed-shell defects in hosts with a gap, on average, and 0.11 at worst.", "doubts": ["Some of these results are doubtful; see the notes after them."], "migration_barrier_eV": {"r2SCAN": 0.33, "HSE06": null}, "r2SCAN_barrier_is_for_travel": "in all three dimensions", "why_null": {"HSE06": "Its elastic band in the smaller cell didn't converge to a saddle."}, "directions": {"about": "These are r²SCAN's as relaxed, and those by extent count from form A. Directions and planes are in the conventional cell, and stand for their equivalents, which together may span more dimensions than one path does. All but the lowest had a lighter search, and so are upper bounds.", "r2SCAN_barriers_by_extent_of_travel_eV": {"in all three dimensions": 0.34}, "if_it_never_rests_on_a_host_site": {"r2SCAN_barrier_eV": 0.26, "from_a_form_whose_r2SCAN_energy_is_eV": 0.08, "which_is": "Ru between the sites. Nearest to the guest are 1 Cd at 2.62 Å, 3 Te at 2.81 to 2.83 Å and 3 Cd at 3.11 Å."}}, "path": {"about": "Structures and energies here are r²SCAN's as relaxed, before the final single points, and energies count from form A. A letter stands for all of a form's copies by symmetry, and a hop may be taken either way. Up to five of the lowest forms are listed, with those on the path. Other atoms than those named may lie well off their sites.", "forms": {"A": {"r2SCAN_energy_eV": 0.0, "is": "Ru on a site of Cd, with a displaced Cd atom 2.6 Å from it. Nearest to the guest are 1 Cd at 2.63 Å and 4 Te at 2.70 to 2.74 Å."}, "B": {"r2SCAN_energy_eV": 0.08, "is": "Ru between the sites. Nearest to the guest are 1 Cd at 2.62 Å, 3 Te at 2.81 to 2.83 Å and 3 Cd at 3.11 Å."}, "C": {"r2SCAN_energy_eV": 0.11, "is": "Ru between the sites. Nearest to the guest are 1 Te at 2.59 Å, 3 Cd at 2.75 to 2.93 Å and 2 Te at 2.92 to 2.94 Å."}, "D": {"r2SCAN_energy_eV": 0.11, "is": "Ru between the sites. Nearest to the guest are 3 Te at 2.75 to 2.79 Å and 3 Cd at 2.82 to 2.83 Å."}, "E": {"r2SCAN_energy_eV": 0.14, "is": "Ru between the sites. Nearest to the guest are 4 Cd at 2.84 to 2.91 Å and 6 Te at 3.15 to 3.42 Å."}}, "hops": [{"hop": 1, "between": ["B", "D"], "largest_moves": "Ru by 1.9 Å", "r2SCAN_energies_along_it_eV": [0.09, 0.16, 0.34, 0.22, 0.16, 0.15], "is_the_highest": true, "its_moments_or_occupations_change_on_the_way": true}, {"hop": 2, "between": ["C", "D"], "largest_moves": "Ru by 1.1 Å", "r2SCAN_energies_along_it_eV": [0.12, 0.12, 0.15, 0.12, 0.11]}], "a_sequence_of_hops_that_repeats": [1, 2, 2, 1], "at_the_highest_saddle": "Nearest to the guest are 1 Cd at 2.57 Å, 2 Te at 2.63 to 2.64 Å and 2 Cd at 3.10 to 3.11 Å.", "r2SCAN_top_of_the_lowest_path_found_that_passes_through_A_as_relaxed_eV": 0.83}, "other_spins_with_energies_over_this_lowest_form": [{"unpaired_electrons": 0, "is_a_closed_shell": true, "lowest_form_eV": {"r2SCAN_in_the_smaller_cell": 0.55}, "top_of_its_path_eV": {"r2SCAN_in_the_smaller_cell": 1.13}}], "r2SCAN_as_relaxed_by_sites_in_the_supercell_eV": {"64": 0.34, "128": 0.34, "64, for the larger cell's form and saddle": 0.34}, "structures": {"about": "The cells are the host's r²SCAN ones. The atoms are those within 4.5 Å of the guest, in Å from it, as r²SCAN relaxed them. The saddle needn't lie beside the lowest form.", "space_group": "F-43m (216)", "conventional_cell_ang": [[6.557, 0.0, 0.0], [0.0, 6.557, 0.0], [0.0, 0.0, 6.557]], "supercell_ang": [[0.0, 13.115, 13.115], [13.115, 0.0, 13.115], [13.115, 13.115, 0.0]], "lowest_form": ["Ru 0.00 0.00 0.00", "Cd 1.52 1.52 1.52", "Te 1.44 1.43 -1.79", "Te 1.44 -1.79 1.43", "Te -1.77 1.44 1.44", "Te -1.58 -1.58 -1.58"], "highest_saddle": ["Ru 0.00 0.00 0.00", "Cd -1.06 -1.08 -2.08", "Te -2.43 1.01 -0.07", "Te 1.01 -2.44 -0.06", "Cd -0.69 2.63 1.49", "Cd 2.64 -0.69 1.49", "Te 0.94 0.93 3.11", "Te 0.86 0.85 -3.32", "Cd 2.49 2.48 -1.70", "Cd -4.00 -0.69 1.56", "Cd -0.68 -4.01 1.56", "Te 0.95 4.27 -0.13", "Te 4.28 0.94 -0.13"]}, "notes_on_the_results": {"doubts": ["The search reached its limit of time before it had tried every likely hop, so a lower path is likelier than usual."]}, "warnings_in_any_run_including_those_set_aside": {"cutoff_below_recommended": "The cutoff of 420 eV is below the recommended 500 eV.", "changed_orbitals": "An atom's p, d or f electrons moved to other orbitals or atoms between two SCF runs.", "neb_electronic_states": "The barrier may be based on energies from two different electronic states.", "barrier_in_doubt": "The path is highest at an end point, so it has no barrier, to the accuracy of force_tolerance.", "neb_end_point": "The last end point is roughly 0.005 eV above its minimum, with a residual force of 0.0466 eV/Å, so the barrier from this end point is underestimated."}, "run_times": ["a first look at one charge, with several r²SCAN relaxations side by side, in our DFT code (65 atoms): 3,297 s on 16 vCPUs (AMD EPYC).", "a stretch of the search, which is many r²SCAN relaxations and elastic bands, in our DFT code, 7 runs (65 to 129 atoms): 2,733 to 8,893 s each on 32 vCPUs (AMD EPYC, Intel Xeon).", "r²SCAN single point, in our DFT code, 6 runs (65 atoms): 70 to 625 s each on 16 vCPUs (AMD EPYC, Intel Xeon).", "a stretch of the search, which is many r²SCAN relaxations and elastic bands, in our DFT code, 10 runs (65 atoms): 6,036 to 7,633 s each on 16 vCPUs (Intel Xeon).", "r²SCAN single point, at the higher cutoff and on the finer mesh, in our DFT code, 5 runs (129 atoms): 469 to 620 s each on 16 vCPUs (AMD EPYC).", "r²SCAN single point, at the higher cutoff and on the finer mesh, in our DFT code, 5 runs (129 atoms): 506 to 719 s each on 32 vCPUs (AMD EPYC).", "relaxations in r²SCAN and then in HSE06, in our DFT code, 3 runs (65 atoms): 1,071 to 1,409 s each on 32 vCPUs (AMD EPYC, Intel Xeon).", "elastic bands in r²SCAN and then in HSE06, with their ends' relaxations, in our DFT code, 2 runs (65 atoms): 3,101 to 4,029 s each on 32 vCPUs (AMD EPYC).", "HSE06 single point, in our DFT code (65 atoms): 2,003 s on 16 vCPUs (AMD EPYC)."]}